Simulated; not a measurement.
{"formula": "Zn4V2O9", "space_group": "P2_1", "property": "point defect", "of": {"defect": "Zn on V's site", "site": ["V", "2a", 0.144, 0.1748, 0.0035]}, "method": {"name": "HSE06 supercell at one k-point, with the atoms held where r²SCAN left them after a search in PBEsol, and corrected for its size", "program": "VASP 6.6.1, with our DFT code for the band gap and the permittivities, and pydefect 0.10.1 for the correction", "known_error": "This sort of defect wasn't checked systematically, but donors' levels deeper than 0.1 eV were 0.3 eV from measured ones on average, and anion vacancies' 0.5 eV; it binds localised holes less deeply than our study in r²SCAN, by up to 2 eV in the widest gaps."}, "notes": ["The remaining notes are on the crystal's structure and ground state.", "In our tests on thirteen oxides of pentavalent V, the gap in r²SCAN was from 13% narrower than the measured one to 30% wider, and more often wider."], "caution": "Some of these results are doubtful; see the notes after them.", "values": {"stable_charges": null, "transition_levels": null}, "structure": {"cell": {"a": 9.668, "b": 8.135, "c": 10.326, "beta": 117.27}, "sites": [["Zn", "2a", 0.0635, 0, 0.2366], ["Zn", "2a", 0.0664, 0.3882, 0.2273], ["Zn", "2a", 0.1936, 0.7517, 0.0823], ["Zn", "2a", 0.2518, 0.0068, 0.7402], ["Zn", "2a", 0.2607, 0.3816, 0.7376], ["Zn", "2a", 0.285, 0.7031, 0.3885], ["Zn", "2a", 0.3976, 0.4536, 0.2069], ["Zn", "2a", 0.4403, 0.0301, 0.2824], ["V", "2a", 0.0425, 0.7037, 0.5565], ["V", "2a", 0.144, 0.1748, 0.0035], ["V", "2a", 0.3598, 0.1894, 0.5202], ["V", "2a", 0.4678, 0.6776, 0.9696], ["O", "2a", 0.0115, 0.1824, 0.0794], ["O", "2a", 0.0581, 0.878, 0.6616], ["O", "2a", 0.0796, 0.5307, 0.6683], ["O", "2a", 0.0716, 0.3144, 0.8707], ["O", "2a", 0.131, 0.1964, 0.6013], ["O", "2a", 0.1377, 0.9768, 0.9455], ["O", "2a", 0.1848, 0.718, 0.5096], ["O", "2a", 0.1863, 0.1892, 0.3658], ["O", "2a", 0.2214, 0.5411, 0.2342], ["O", "2a", 0.2591, 0.8911, 0.2555], ["O", "2a", 0.3205, 0.2277, 0.1486], ["O", "2a", 0.3456, 0.195, 0.8852], ["O", "2a", 0.3461, 0.6294, 0.0454], ["O", "2a", 0.3825, 0.3713, 0.6076], ["O", "2a", 0.3972, 0.0253, 0.6404], ["O", "2a", 0.4154, 0.8555, 0.878], ["O", "2a", 0.4482, 0.5263, 0.8454], ["O", "2a", 0.4987, 0.1765, 0.4597]], "relaxed_in": "r²SCAN", "starting_structure": "a measured one from the Crystallography Open Database"}, "ground_state": {"method": "r²SCAN", "program": "our DFT code", "energy_above_hull_meV_per_atom": 8, "magnetic_order": "none"}, "notes_on_the_results": {"notes": ["Charges from +3 to −3 were calculated, in a supercell of 120 atoms whose images lie 10.4 Å apart. There, at one mean-value k-point, away from Γ, VASP relaxed 29 defect structures with PBEsol, and then, with r²SCAN, the best at each charge that the defect held. A relaxation stops, often at its first step in the second functional, once it is predicted to gain under 4 meV more in the first or 8 meV in the second, and that gain is counted. One that runs out of steps may have up to 50 meV left. The size correction (after Kumagai and Oba) uses a static permittivity of 10.6 to 14.1 by axis. Of three sites it is on the one that is lowest at a charge of −3, by 0.37 and 1.15 eV in PBEsol. Its other charges were started only there, and on another site its levels may differ. Of the four sites that V has, only three were calculated.", "VASP then ran HSE06 on seven of the defect's structures and on the perfect cell, with the atoms held. Those are the states that were stable in r²SCAN or might become so, and the hybrid hasn't tested any other charge. The valence-band top is the perfect cell's highest level, moved by r²SCAN's step from its k-point to the true top, and the gap of 4.0 eV is HSE06's by our DFT code.", "Its levels in HSE06 aren't settled, since not every run finished soundly.", "Counting from the valence-band top, the study from r²SCAN's energies, in the same gap, has (+2/0) at 0.88 eV; (0/−2) unsettled at 1.42 eV; (−2/−3) at 1.84 eV. That study's energy at a charge of −2 isn't plain r²SCAN's, whose self-interaction tends to spread a carrier. The trapped hole's energy is taken from its orbital, as calculated in the same structure without that carrier. Not all of that study's levels are settled.", "These further numbers aren't settled. By HSE06's own states, at +2, 0, −1, −2 and −3, (+2/0) lies 0.63 eV above the valence-band top, (0/−2) lies 1.66 eV above the valence-band top and (−2/−3) lies 1.69 eV above the valence-band top."]}, "run_times": {"this_property": ["Our DFT code, r²SCAN single point (60 atoms, 16 k-points): 45 s on 4 vCPUs (Intel Xeon 6975P-C).", "Our DFT code, HSE06 single point with band energies (60 atoms, 20 k-points, bands at 2 k-points): 34 min on 32 vCPUs (AMD EPYC).", "Our DFT code, r²SCAN single point with band energies (60 atoms, 30 k-points, bands at 4 k-points): 80 s on 4 vCPUs (AMD EPYC 9R45).", "Our DFT code, r²SCAN DFPT Γ-point phonons, permittivity and Born charges with their ground state (60 atoms, 24 k-points, further k-points of its own for the field's response): 14 min on 16 vCPUs (AMD EPYC).", "pydefect, finite-size charge corrections, 46 runs: 2 to 9 s each on 4 vCPUs, summing to 2.2 min.", "Its runs, timed or not, include those on the perfect crystal, and the semilocal search for the defect's structures."]}}